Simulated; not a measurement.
{"formula": "CsK2B4PO10", "space_group": "P-1", "property": "Bader charges", "method": {"name": "r²SCAN, with Bader's analysis of the density", "program": "our DFT code", "known_error": "In our tests on over 100 crystals, our DFT code's and VASP's mean charges of an element differed by 0.01 e in the median, and by about 0.3 e at most, in perchlorates, where our DFT code's match a calculation with all the electrons."}, "notes": ["Sites are numbered by element in the order of the structure's list, and are given only where an element's atoms differ by 0.05 e or more.", "A Bader charge is not an oxidation state: in a salt it's usually smaller, and in an alloy it also counts how the atoms share the space.", "Our own script averages the atoms' charges, and gives any maximum of the density on a bond between two like atoms of a non-metal or metalloid to those atoms.", "The remaining notes are on the crystal's structure and ground state.", "The gap in r²SCAN is typically 20 to 30% too narrow, by our tests."], "values": {"mean_charges_e": {"Cs": 0.9, "K": 0.88, "B": 2.43, "P": 3.85, "O": -1.63}, "charges_of_unlike_sites_e": {"O1": -1.64, "O2": -1.65, "O3": -1.63, "O4": -1.59, "O5": -1.64, "O6": -1.59, "O7": -1.62, "O8": -1.64, "O9": -1.64, "O10": -1.62}, "mean_basin_volumes_Å3": {"Cs": 35.5, "K": 20.1, "B": 1.4, "P": 2.9, "O": 16.3}}, "structure": {"cell": {"a": 6.63, "b": 6.62, "c": 13.255, "alpha": 86.63, "beta": 79.69, "gamma": 60.15}, "sites": [["Cs", "2i", 0.1834, 0.4397, 0.3463], ["K", "2i", 0.221, 0.8224, 0.5951], ["K", "2i", 0.2847, 0.2999, 0.0633], ["B", "2i", 0.1344, 0.814, 0.1429], ["B", "2i", 0.1715, 0.7884, 0.868], ["B", "2i", 0.288, 0.0869, 0.8072], ["B", "2i", 0.4294, 0.3616, 0.835], ["P", "2i", 0.4847, 0.2223, 0.6369], ["O", "2i", 0.0323, 0.251, 0.8285], ["O", "2i", 0.0675, 0.0429, 0.1183], ["O", "2i", 0.2184, 0.568, 0.8892], ["O", "2i", 0.2507, 0.9351, 0.3931], ["O", "2i", 0.3392, 0.8486, 0.8324], ["O", "2i", 0.362, 0.3517, 0.5487], ["O", "2i", 0.3654, 0.0784, 0.6905], ["O", "2i", 0.3626, 0.6475, 0.1375], ["O", "2i", 0.4193, 0.1525, 0.8586], ["O", "2i", 0.4277, 0.4113, 0.7212]], "relaxed_in": "r²SCAN", "starting_structure": "a calculated one from the Open Quantum Materials Database"}, "ground_state": {"method": "r²SCAN", "program": "our DFT code", "energy_above_hull_meV_per_atom": 0, "magnetic_order": "none"}, "run_times": {"this_property": ["Our DFT code, r²SCAN single point with Bader charges (36 atoms, 96 k-points): 57 s on 16 vCPUs (Intel Xeon)."]}}